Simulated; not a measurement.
{"formula": "Cu2SbCl6", "space_group": "C2", "property": "electric field gradients and quadrupole couplings", "method": {"name": "r²SCAN+U+rVV10 (U = 3 eV on Cu)", "program": "dft", "known_error": "In our tests on 74 crystals, none a known magnet or with a U, 83 quadrupole couplings lay typically 10% from the measured ones, but small ones can be far off, and in four salts with nearly degenerate d orbitals Fe's Mössbauer splittings were mostly 1.6 to 3 times too large."}, "notes": ["The gradients are for atoms at rest. Vzz is the tensor's principal value of largest size. A coupling is the size of eQVzz/h, for the isotope's tabulated quadrupole moment Q (Stone, IAEA, INDC(NDS)-0833, 2021). A site's number counts its element's sites in the structure's order.", "Spin–orbit coupling is left out, which can move the gradients at and beside Sb. In our tests it moved some heavy elements' by next to nothing, and Bi's in Bi₂Se₃ by over half.", "The gradients are those of the magnetic state, whose order, uneven filling of the orbitals or slight distortion can give a site a gradient or an asymmetry that the structure's symmetry forbids. Where it makes a site's atoms differ, the largest is given. An NQR line leaves out the hyperfine field of that order, which would split it.", "The remaining notes are on the crystal's structure and ground state.", "In our tests on five chlorides and bromides, the gap in r²SCAN with a U was up to 1.5 eV too narrow.", "r²SCAN+U+rVV10 can choose the wrong magnetic order, or give one to a crystal that really has none."], "caution": "Some of these results are doubtful; see the notes after them.", "values": {"sites": {"Cu1": {"Vzz_1e21_V_per_m2": 5.63, "asymmetry": 0.55, "Vzz_axis": "at 31° to its shortest bond (to Cl)", "isotope": "63Cu", "quadrupole_coupling_size_MHz": 30.0, "highest_NQR_line_MHz": 15.7}, "Cu2": {"Vzz_1e21_V_per_m2": -7.43, "asymmetry": 0.41, "Vzz_axis": "at 72° to its shortest bond (to Cl)", "isotope": "63Cu", "quadrupole_coupling_size_MHz": 39.5, "highest_NQR_line_MHz": 20.3}, "Sb1": {"Vzz_1e21_V_per_m2": -12.8, "asymmetry": 0.42, "isotope": "121Sb", "quadrupole_coupling_size_MHz": 167, "highest_NQR_line_MHz": 48.7}, "Sb2": {"Vzz_1e21_V_per_m2": -9.62, "asymmetry": 0.59, "isotope": "121Sb", "quadrupole_coupling_size_MHz": 126, "highest_NQR_line_MHz": 35.8}, "Cl1": {"Vzz_1e21_V_per_m2": 17.4, "asymmetry": 0.45, "isotope": "35Cl", "quadrupole_coupling_size_MHz": 34.4, "highest_NQR_line_MHz": 17.8}, "Cl2": {"Vzz_1e21_V_per_m2": 17.4, "asymmetry": 0.55, "isotope": "35Cl", "quadrupole_coupling_size_MHz": 34.3, "highest_NQR_line_MHz": 18.0}, "Cl3": {"Vzz_1e21_V_per_m2": 9.05, "asymmetry": 0.79, "isotope": "35Cl", "quadrupole_coupling_size_MHz": 17.9, "highest_NQR_line_MHz": 9.83}, "Cl4": {"Vzz_1e21_V_per_m2": -13.0, "asymmetry": 0.68, "isotope": "35Cl", "quadrupole_coupling_size_MHz": 25.7, "highest_NQR_line_MHz": 13.8}, "Cl5": {"Vzz_1e21_V_per_m2": 13.0, "asymmetry": 0.86, "isotope": "35Cl", "quadrupole_coupling_size_MHz": 25.7, "highest_NQR_line_MHz": 14.3}, "Cl6": {"Vzz_1e21_V_per_m2": 9.83, "asymmetry": 0.75, "isotope": "35Cl", "quadrupole_coupling_size_MHz": 19.4, "highest_NQR_line_MHz": 10.6}}}, "structure": {"cell": {"a": 12.167, "b": 11.275, "c": 6.555, "beta": 100.55}, "sites": [["Cu", "4c", 0.1645, 0, 0.1021], ["Cu", "4c", 0.184, 0.871, 0.5742], ["Sb", "2a", 0, 0.325, 0], ["Sb", "2b", 0, 0.5545, 0.5], ["Cl", "4c", 0.1177, 0.6993, 0.3637], ["Cl", "4c", 0.1214, 0.1752, 0.8897], ["Cl", "4c", 0.1238, 0.3376, 0.3818], ["Cl", "4c", 0.1262, 0.8554, 0.876], ["Cl", "4c", 0.1289, 0.0361, 0.4087], ["Cl", "4c", 0.1364, 0.5288, 0.8668]], "relaxed_in": "r²SCAN+U+rVV10 (U = 3 eV on Cu)", "starting_structure": "a calculated one from the Alexandria database"}, "ground_state": {"method": "r²SCAN+U+rVV10", "program": "dft", "energy_above_hull_meV_per_atom": 80, "magnetic_order": "ferromagnetic", "kind_of_order_is_decided_in_this_method": false}, "notes_on_the_results": {"notes": ["By Löwdin's projections, Cu1's d orbitals hold 9.62 electrons, and dxy + dx²−y² − (dxz + dyz)/2 − dz² is +0.32, with z along the axis of Vzz; Cu2's d orbitals hold 9.67 electrons, and dxy + dx²−y² − (dxz + dyz)/2 − dz² is −0.25, with z along the axis of Vzz. These counts move charge from anions to cations, so they compare only between sites with like neighbours, and to about 0.03 electron. A positive imbalance makes Vzz more positive, but uneven p orbitals, which aren't counted, often outweigh it.", "Where the asymmetry is near 1, Vzz's sign and axis say little.", "The remaining notes are on the crystal's structure and ground state.", "The crystal's relaxation began in space group C2/c with 18 atoms in the primitive cell, and didn't keep that symmetry.", "The magnetic order is undecided, since the lowest states are too close to rank with confidence.", "The gap depends on the order: in r²SCAN+U+rVV10 and on the same k-points, another state, with opposed spins and no net moment, has a gap that is 0.06 eV wider.", "The electrons with a U may settle in several states, and this is the lowest that a search found in this cell."]}, "run_times": {"this_property": ["r²SCAN+U+rVV10 single point with electric field gradients (36 atoms, 120 k-points, spin-polarised): 9.3 min on 16 vCPUs (Intel Xeon).", "r²SCAN+U+rVV10 single point (36 atoms, 120 k-points, spin-polarised): 14 min on 16 vCPUs (Intel Xeon).", "Together these used 6.1 vCPU-hours."]}}